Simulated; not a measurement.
{"formula": "Ca3PdZn8", "space_group": "R-3m", "property": "electric field gradients and quadrupole couplings", "method": {"name": "r²SCAN", "program": "our DFT code", "known_error": "In our tests on 74 crystals, 83 quadrupole couplings of various elements lay typically 10% from the measured ones, and within 25% four times in five, though small ones can be far off."}, "notes": ["The gradients are for atoms at rest. Vzz is the tensor's principal value of largest size. A coupling is the size of eQVzz/h, for the isotope's tabulated quadrupole moment Q (Stone, IAEA, INDC(NDS)-0833, 2021). A site's number counts its element's sites in the structure's order.", "The gradient at Pd is what is left of large parts that cancel. In our repeats of gradients over 0.3 × 10²¹ V/m² that passed our other checks, our DFT code's and VASP's sizes differed by over a quarter at 3 of 36 sites of Pd and 12 of 55 of Pt."], "caution": "Some of these results are doubtful; see the notes after them.", "values": {"sites": {"Ca1": {"Vzz_1e21_V_per_m2": 1.01, "asymmetry": 0.0, "isotope": "43Ca", "quadrupole_coupling_size_MHz": 0.992, "highest_NQR_line_MHz": 0.213}, "Ca2": {"Vzz_1e21_V_per_m2": 0.58, "asymmetry": 0.0, "isotope": "43Ca", "quadrupole_coupling_size_MHz": 0.568, "highest_NQR_line_MHz": 0.122}, "Pd": {"Vzz_1e21_V_per_m2": -5.52, "asymmetry": 0.0, "isotope": "105Pd", "quadrupole_coupling_size_MHz": 88.1, "highest_NQR_line_MHz": 26.4}, "Zn1": {"Vzz_1e21_V_per_m2": -3.07, "asymmetry": 0.0, "Vzz_axis": "along c", "isotope": "67Zn", "quadrupole_coupling_size_MHz": 9.06, "highest_NQR_line_MHz": 2.72}, "Zn2": {"Vzz_1e21_V_per_m2": -2.37, "asymmetry": 0.38, "Vzz_axis": "along its bonds to Pd and Zn", "isotope": "67Zn", "quadrupole_coupling_size_MHz": 6.99, "highest_NQR_line_MHz": 2.04}}}, "structure": {"cell": {"a": 5.386, "c": 25.965}, "sites": [["Ca", "3a", 0, 0, 0], ["Ca", "6c", 0, 0, 0.1439], ["Pd", "3b", 0, 0, 0.5], ["Zn", "6c", 0, 0, 0.3328], ["Zn", "18h", 0.166, 0.834, 0.415]], "relaxed_in": "r²SCAN", "starting_structure": "a guess, made by putting other elements into another crystal's structure, and relaxing or resizing it with learned potentials"}, "ground_state": {"method": "r²SCAN", "program": "our DFT code", "energy_above_hull_meV_per_atom": 3, "magnetic_order": "none"}, "notes_on_the_results": {"notes": ["At Zn2, a coarser mesh of k-points changes the gradient by 13%.", "At Ca1, Ca2 and Pd, a coarser mesh of k-points may change the gradient by up to a quarter, or by 0.04 × 10²¹ V/m² where it is small."]}, "run_times": {"this_property": ["Our DFT code, r²SCAN single point with electric field gradients (12 atoms, 864 k-points): 11 s on 16 vCPUs (AMD EPYC).", "Our DFT code, r²SCAN single point with electric field gradients (12 atoms, 500 k-points): 22 s on 4 vCPUs (AMD EPYC).", "Together these used 4.4 vCPU-minutes."]}}